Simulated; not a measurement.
{"property": "capture of carriers at a defect's level", "host": "α-Al₂O₃", "formula": "Al2O3", "space_group": "R-3c", "defect": "Mg on a site of Al next to N on a site of O", "symbol": "Mg_Al–N_O", "level": "(+1/0)", "series": ["Capture at the levels of Mg_Al–N_O in α-Al₂O₃", "Capture at the (+1/0) level of Mg_Al in α-Al₂O₃, alone and with a neighbouring defect", "Capture at the (+1/0) level of N_O in α-Al₂O₃, alone and with a neighbouring defect"], "method": "Every value is calculated by DFT, and not measured, in our plane-wave PAW DFT code. Each is under its method's name: the screened hybrid HSE06; DD-r²SCAN, which is r²SCAN with a share of 1/ε∞ = 0.322 of unscreened exact exchange; the middle-range hybrid HISS; or plain r²SCAN, whose gap is too narrow. The cell has 190 sites, on r²SCAN's lattice, with one mean-value k-point and smooth cutoffs centred on 510 eV (HSE06 and HISS) and 540 eV (DD-r²SCAN and r²SCAN). Each charge's start came from a search of many sites, shapes and spins in r²SCAN and HSE06, on an earlier build. HSE06 relaxed those starts. To find two states that a downhill path joins, one charge's structure is then given the other charge and relaxed. Each method relaxed both states at those spins, and followed each along the line through the minima, with closed shells kept unpolarised. Lower electronic states were searched for at both minima's structures, and not at the other points. The points take a looser SCF tolerance than the default, which moved a test's energy by under 0.2 meV. Where the carrier leaves its orbital on the defect, the difference of the two curves is extended as a straight line. Levels have Kumagai and Oba's correction (Phys. Rev. B 89, 195205), and count from that method's own band edges. The ions beyond the cell are added, as a second vibration that a point charge displaces, to the relaxation energies, Huang–Rhys factors, light, barriers and cross-sections. Cross-sections follow Alkauskas, Yan and Van de Walle (Phys. Rev. B 90, 075202), on each method's anharmonic curves. All take HSE06's electron–phonon coupling with the bands within 26 meV of the edge, uncorrected for the cell's charge, and a point charge's Sommerfeld factor at HSE06's harmonic mean mass. That analysis is by our own code. There is no spin–orbit coupling, dispersion term, vibrational entropy or narrowing of the gap by vibrations.", "lab_check": {"result": "This kind missed most of the marks that were set before it was compared with measurements. Only its levels passed. The figures are HSE06's, mostly for Si, Ge and GaN, and no gate oxide or silicon nitride was checked.", "levels": "Passed in HSE06 and DD-r²SCAN, and missed in the other two. 55 of 57 were found, and missed by 0.13 eV on average (10% of the gap), and by up to 0.67. DD-r²SCAN's missed by 0.13, HISS's by 0.18 and r²SCAN's by 0.28. Differences within a host missed by 0.14 eV, which is 90% of their mean size, though those over 0.2 eV had the right sign in 93% of pairs. The only three in oxides (Ga₂O₃ and ZnO) were all about 0.4 eV too shallow (34 to 71% of their depth). HSE06's gaps of GaN and AlN are 8% too narrow, and the other hybrids' 5 to 16% too wide. Oxides' gaps may be further off.", "relaxation_energies": "Missed. 20 were too large by 0.17 eV on average (53% of the measured mean), as an offset and not a factor, and the other hybrids' were larger still. In GaN about 0.07 eV of that comes from how the measured ones are defined. Changes within a host were good to 28%, and those over 0.1 eV had the right sign in 96% of pairs. Ten phonon energies were 37% too low, largely as they leave out the ions beyond the cell.", "light": "Missed. All 16 energies were too low, by 0.45 eV on average (17%; DD-r²SCAN's missed by 12% and HISS's by 11%) and by up to 1.3 in ZnO, though changes over 0.2 eV within a host all had the right sign. Ten widths in GaN were within 11% on average, but their order was unreliable.", "cross_sections": "Missed badly. 30 of 44 got a value. The 16 that release under three times their relaxation energy were off by a median factor of 10, and by up to 10⁵. The other 14 were off by a median factor of about 6,000, and by up to 10¹⁰ or more, nearly all too low, as were all 7 at attractive centres.", "barriers": "Missed. The cross-sections' own had a value for only 11, which missed by 0.02 eV on average, or as much as their size. Of the 16 classical barriers on the curves, 8 were under 0.1 eV, and the rest were 0.12 to 2.3 eV. So a high barrier or a small cross-section here doesn't show that the real capture is slow."}, "known_error": "A random sample, of 69 levels of 25 defects, was repeated in HSE06 in a cell about twice as large, at one k-point. In gaps over 2 eV the levels moved by 0.3% of the gap on average, the relaxation energies by 1.5% of their mean and the barriers by 5% of theirs. In narrower gaps those were 1.3%, 7% and 27%, the last mostly in a few cases. Cross-sections typically moved under twofold, but at worst by over 10⁵ (in Ge). By the later, fuller set of those repeats, about one in nine distances between the minima, and one in seven Huang–Rhys factors, moved by 10% or more. Searching 26 crossings in all coordinates changed their barriers by about 20% of their mean, and lowered 5 by over 0.1 eV. In a small cell, VASP's HSE06 repeated 172 sums of the two relaxation energies to 0.3% of their mean in the wider gaps, and to 0.5% in the narrower. In one more it ended in another electronic state, and was 55% higher. A barrier that rests on an extended curve is rough. Searching 61 defects again, with three times the random moves, found a lower state at 7 of their 183 stable charges (4%).", "definitions": "Q is the mass-weighted distance along the straight line from the higher charge's minimum (x = 0) to the lower's (x = 1). A charge's relaxation energy is its energy at the other's structure above its own minimum. Its phonon energy is from the cell's curvature along Q about that minimum, and its Huang–Rhys factor counts the phonons in its relaxation. A barrier on the curves is the least classical energy at which the two states meet, with the carrier at its band's edge. Tunnelling or a crossing off the line can make a real activation energy far lower, and a repulsive centre's field adds to it. Marcus's is (released − λ)²/4λ, for the mean relaxation energy λ, where the two are within twofold. A capture is inverted if it releases more than the final charge's relaxation energy. Light's energies are vertical ones, between the level and that band's edge. They're given where they lie in the gap and both charges keep the carrier on the defect, and don't show that it glows. A width is at half height, for a Gaussian. It takes one vibration along the line for all those in the cell, and so is narrower than they would give wherever soft and stiff ones both take part. A cross-section is for direct capture by many phonons alone, into one final structure, and is the coefficient over √(3kT/m), with the density-of-states mass. It leaves out capture through excited or hydrogen-like states, other vibrations, Auger capture and light, so a real one can be far larger. The carrier is taken to be in its band, though many oxides trap holes by themselves. A host's atom between the sites, with an empty site beside it, has sometimes just swung aside by about 1 Å, with its bonds whole. A small v is a vacancy.", "notes_with_values_in_HSE06_unless_they_name_another_method": ["Some of these results are doubtful; see the notes after them."], "band_gap_eV": {"HSE06": 8.11, "DD-r²SCAN": 10.15, "HISS": 9.45, "r²SCAN": 7.15}, "level_above_valence_band_eV": {"HSE06": 1.62, "DD-r²SCAN": 2.4, "HISS": 2.13, "r²SCAN": 0.57}, "distance_between_the_minima_u½Å": {"HSE06": 4.79, "DD-r²SCAN": 4.75, "HISS": 4.8, "r²SCAN": 4.69}, "longest_move_of_an_atom_Å": {"HSE06": 0.83, "DD-r²SCAN": 0.82, "HISS": 0.84, "r²SCAN": 0.8}, "part_of_each_relaxation_energy_from_ions_beyond_the_cell_eV": 0.39, "states": [{"charge": 1, "net_spin_μB": 1, "structure_in_HSE06": "One N lies 0.66 Å from a 4-fold site of O, with 1 O at 1.41 Å, 2 Al at 1.93 to 2.06 Å and 1 Mg at 2.15 Å. One Mg lies on a 6-fold site of Al, with 5 O at 1.85 to 2.22 Å and 1 N at 2.15 Å. Those two atoms are 2.15 Å apart. Of the host's other atoms, these have drawn apart: O–Al from 1.97 to 2.91 Å.", "relaxation_is_a_rough_one_from_an_extended_curve_in": "HSE06, DD-r²SCAN, HISS and r²SCAN", "relaxation_energy_eV": {"HSE06": 2.73, "DD-r²SCAN": 3.1, "HISS": 3.38, "r²SCAN": 3.89}, "phonon_energy_meV": {"HSE06": 119, "DD-r²SCAN": 121, "HISS": 127, "r²SCAN": 104}, "Huang_Rhys_factor": {"HSE06": 23.0, "DD-r²SCAN": 26.0, "HISS": 27.0, "r²SCAN": 37.0}}, {"charge": 0, "net_spin_μB": 2, "structure_in_HSE06": "One N lies on a 4-fold site of O, with 3 Al at 1.91 to 2.26 Å and 1 Mg at 2.30 Å. One Mg lies on a 6-fold site of Al, with 5 O at 1.90 to 2.14 Å and 1 N at 2.30 Å. Those two atoms are 2.30 Å apart.", "relaxation_energy_eV": {"HSE06": 5.93, "DD-r²SCAN": 6.44, "HISS": 6.51, "r²SCAN": 5.78}, "phonon_energy_meV": {"HSE06": 52, "DD-r²SCAN": 54, "HISS": 54, "r²SCAN": 51}, "Huang_Rhys_factor": {"HSE06": 110.0, "DD-r²SCAN": 120.0, "HISS": 120.0, "r²SCAN": 110.0}}], "electron_capture": {"reaction": "Mg_Al–N_O(+1) + e⁻ → Mg_Al–N_O(0)", "centre": "attractive", "energy_released_eV": {"HSE06": 6.5, "DD-r²SCAN": 7.75, "HISS": 7.32, "r²SCAN": 6.58}, "barrier_rests_on_an_extended_curve_in": "HSE06, DD-r²SCAN, HISS and r²SCAN", "barrier_on_the_curves_eV": {"HSE06": "0.0 to 0.2, by where the extension begins", "DD-r²SCAN": "0.1 to 0.8, by where the extension begins", "HISS": "0.0 to 0.4, by where the extension begins", "r²SCAN": 0.08}, "Marcus's_barrier_eV": {"HISS": 0.28, "r²SCAN": 0.16}, "emitted_light_eV": {"HSE06": 0.56, "DD-r²SCAN": 1.31, "HISS": 0.8, "r²SCAN": 0.8}, "no_cross_section": "No usable electron–phonon coupling was obtained."}, "hole_capture": {"reaction": "Mg_Al–N_O(0) + h⁺ → Mg_Al–N_O(+1)", "centre": "neutral", "energy_released_eV": {"HSE06": 1.62, "DD-r²SCAN": 2.4, "HISS": 2.13, "r²SCAN": 0.57}, "barrier_rests_on_an_extended_curve_in": "HSE06, DD-r²SCAN and r²SCAN", "barrier_on_the_curves_eV": {"HISS": "not found, as the level stops moving"}, "Marcus's_barrier_eV": {"HISS": 0.4, "r²SCAN": 0.94}, "absorbed_light_that_frees_the_carrier_eV": {"HSE06": 7.55, "DD-r²SCAN": 8.84, "HISS": 8.64, "r²SCAN": 6.35}, "doubts_on_the_cross_section": "The coupling was taken at a minimum beyond the stretch over which the curves follow one orbital, so it may be another orbital's.", "direct_multiphonon_cross_section_at_300_K_cm²": {"HSE06": 1.2e-19, "DD-r²SCAN": 2.7e-15, "r²SCAN": "under 1e-24"}, "its_range_among_the_hybrids_in_decades": 4.4, "in_HSE06": {"coupling_eV_per_u½Å": 0.027, "coupling_taken_at": "Mg_Al–N_O(+1)", "Sommerfeld_factor_at_300_K": 1.0, "coefficient_at_300_K_cm³_per_s": 9.5e-13, "cross_section_cm²": {"150 K": 9.8e-24, "450 K": 4.2e-18}, "its_activation_energy_near_300_K_eV": 0.27}}, "agreement_between_methods": {"the_level_lies": {"in the gap's lower half": "HSE06, DD-r²SCAN, HISS and r²SCAN"}, "the_electron's_capture_is": {"inverted": "HSE06, DD-r²SCAN, HISS and r²SCAN"}, "the_hole's_capture_is": {"not inverted": "HSE06, DD-r²SCAN, HISS and r²SCAN"}, "range_of_λ_among_the_hybrids_as_percent_of_its_mean": 13}, "atoms_in_HSE06": {"orbital_that_takes_the_carrier": "By Löwdin's projections at x = 0.43 and one k-point, which can make like atoms differ, it has 45% on O1 (mostly p) and 39% on N1 (mostly p), and 1% on the half of the atoms that is furthest from the defect.", "bonds_and_near_distances_that_change_most_Å_from_+1_to_0": ["O1–N1 1.411 → 2.868", "O1–Al6 2.908 → 1.919", "Al3–N1 2.634 → 2.259", "O1–Al5 2.152 → 1.930", "O1–Al4 1.974 → 1.817", "Al2–N1 2.064 → 1.914"], "columns": "atom | place at x = 0, in Å from the defect's middle | move to x = 1, in Å | moments at x = 0 and 1, in μB | Bader charges likewise", "nearest_atoms": ["N1 | -0.91 -0.30 0.49 | -0.03 0.45 0.50 | 0.64 1.40 | -0.77 -1.06", "Mg1 | 0.91 0.30 -0.49 | -0.10 -0.17 -0.02 | 0.02 0.04 | 1.74 1.74", "O1 | -0.45 -1.08 -0.60 | 0.42 -0.39 -0.61 | 0.11 0.02 | -1.05 -1.71", "O2 | 2.59 0.24 -1.24 | -0.04 -0.01 0.00 | 0.00 0.00 | -1.72 -1.72", "O3 | -0.26 1.60 -1.29 | 0.01 -0.01 0.03 | 0.00 0.01 | -1.72 -1.72", "Al1 | -1.68 -1.41 1.88 | 0.02 0.02 0.03 | 0.02 0.05 | 2.58 2.58", "O4 | 1.51 1.37 1.04 | -0.04 -0.01 -0.02 | 0.01 0.05 | -1.71 -1.69", "Al2 | -1.67 1.54 -0.02 | 0.00 0.07 0.03 | 0.01 0.04 | 2.58 2.58", "O5 | 1.50 -1.17 1.06 | -0.04 -0.01 -0.01 | 0.03 0.03 | -1.70 -1.70", "Al3 | 0.90 0.07 2.36 | -0.04 0.00 -0.01 | 0.02 0.05 | 2.58 2.58", "Al4 | -1.76 -1.22 -2.06 | 0.13 -0.06 0.02 | 0.01 0.00 | 2.59 2.59", "Al5 | 0.76 -2.65 0.25 | -0.01 0.03 -0.12 | 0.01 0.00 | 2.58 2.59", "Al6 | 0.82 -2.75 -2.61 | -0.08 0.10 0.10 | 0.00 0.00 | 2.58 2.59"]}, "curves_in_HSE06": {"columns": "x | Q in u½Å | the cell's energy in eV above its own minimum, of Mg_Al–N_O(+1) | of Mg_Al–N_O(0). Brackets mark a point that the curve leaves out, as one charge's electrons are changing their state there or before it, and a dash one that wasn't obtained.", "points": ["-0.22 | -1.03 | 2.674 | –", "-0.17 | -0.83 | 1.451 | (7.621)", "-0.12 | -0.59 | 0.613 | (6.743)", "-0.10 | -0.49 | 0.387 | (6.481)", "0.00 | 0.00 | 0.000 | (5.536)", "0.14 | 0.68 | 0.340 | 3.812", "0.29 | 1.37 | 0.930 | 2.360", "0.43 | 2.05 | 1.452 | 1.446", "0.57 | 2.74 | 1.753 | 0.849", "0.71 | 3.42 | 1.900 | 0.419", "0.86 | 4.11 | (1.828) | 0.120", "1.00 | 4.79 | (1.733) | 0.000", "1.16 | 5.56 | (1.948) | 0.217", "1.26 | 6.02 | (2.372) | 0.646", "1.36 | 6.50 | (3.179) | 1.461", "1.45 | 6.94 | (4.384) | 2.674"]}, "host_crystal": {"primitive_cell_Å": ["-4.7596 0.0000 0.0000", "2.3798 -4.1219 0.0000", "-2.3798 1.3740 4.3321"], "supercell_matrix": [[-2, -3, -1], [0, 2, -1], [3, 0, -1]], "nearest_image_Å": 12.7, "means_over_directions_in_r²SCAN": {"optical_permittivity": 3.1, "static_permittivity": 10.1, "mean_longitudinal_optical_phonon_meV": 108}, "masses_of_one_band_and_valley_in_HSE06": {"electron": {"density_of_states": 0.38, "harmonic_mean": 0.38}, "hole": {"density_of_states": 2.1, "harmonic_mean": 0.9}}}, "notes_on_the_results": {"notes_with_values_in_HSE06_unless_they_name_another_method": ["At the other charge's structure Mg_Al–N_O(0) has a lower electronic state than the one whose values are given: by 3.73 eV in HSE06 (net spin 0 μB), 3.77 eV in DD-r²SCAN (net spin 0 μB), 4.05 eV in HISS (net spin 0 μB) and 3.40 eV in r²SCAN (net spin 0 μB).", "In HSE06, DD-r²SCAN and HISS the carrier changes its orbital on the defect between the minima. The curves keep to one orbital, so barriers beyond that change are less sure.", "In HSE06, DD-r²SCAN, HISS and r²SCAN an atom moves by over 0.6 Å, so one straight vibration describes the change only roughly.", "In DD-r²SCAN the range of the electron's barrier includes an extension from a point at which two orbitals seem to mix, which tends to be too high.", "In HISS the level stops moving along the line before it reaches the valence band. An excited state, which an extended curve may follow, or other motions could still take it there, so this doesn't show that holes are captured slowly."]}, "run_times": ["HSE06 relaxation and search for lower electronic states in our DFT code, 3 runs (190 atoms): 21 to 52 s each on one H100.", "HSE06 in our DFT code: both charges' relaxations, the points of both curves, and the searches for lower electronic states (190 atoms): 257 s on one H100.", "HSE06 relaxation of the perfect supercell, and band edges in the primitive cell, in our DFT code (190 atoms): 22 s on one H200.", "HSE06 electron–phonon couplings with the band edges in our DFT code (190 atoms): 79 s on one H100.", "DD-r²SCAN in our DFT code: both charges' relaxations, the points of both curves, and the searches for lower electronic states (190 atoms): 374 s on one H100.", "DD-r²SCAN relaxation of the perfect supercell, and band edges in the primitive cell, in our DFT code (190 atoms): 14 s on one H200.", "HISS in our DFT code: both charges' relaxations, the points of both curves, and the searches for lower electronic states (190 atoms): 317 s on one H100.", "HISS relaxation of the perfect supercell, and band edges in the primitive cell, in our DFT code (190 atoms): 28 s on one H200.", "r²SCAN in our DFT code: both charges' relaxations, the points of both curves, and the searches for lower electronic states (190 atoms): 976 s on 32 vCPUs (Intel Xeon 6975P-C).", "r²SCAN relaxation of the perfect supercell, and band edges in the primitive cell, in our DFT code (190 atoms): 12 s on 32 vCPUs (AMD EPYC)."]}